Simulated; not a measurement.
{"formula": "CaLaCo4Si2", "space_group": "P-6m2", "property": "orbital make-up of the electronic states", "method": {"name": "r²SCAN, with Löwdin's projections of the states", "program": "our DFT code", "known_error": "In our tests on 61 crystals, our DFT code and VASP agreed within 0.05 eV on a centre and 1 point on a share nine times in ten, but another choice of orbitals often changes a share by 10 to 60% of itself, and typically moves a centre by 0.1 eV, or by 0.3 for an early metal's d and 0.7 for a metal's p."}, "notes": ["Our DFT code projects the states on free atoms' orbitals, made orthogonal by Löwdin's method, and our own script averages over energy, so counts and shares are approximate.", "A shell's centre is the mean energy of the middle 80% of its filled states, over all its element's atoms, and its marks are the means around their 10% and 90% points. Its count includes its share of the bonds, so a formally empty shell has one too.", "Energies are from the Fermi level, and states are counted down to −12 eV, or −17 for La 5d and Si 3p. A shell may have gaps between its marks, so its centre is a mean and needn't be a level. Weight in a distant band can pull a mark far out, and the centre too.", "Densities of states are of both spins, and are converged to about 5%, except beside narrow peaks and in dips. Those at the Fermi level are averaged over about 0.1 eV, so beside a steep edge they take in its tail.", "The rest of the states lies in shells that aren't named, such as most elements' outer s, or in no orbital, as between the atoms. Most metals' empty p shells aren't projected on, so their neighbours' counts and shares take in part of that weight.", "The empty d shell of Ca is projected on for the shares, and not for the counts.", "The d shells of Ca and La are wide enough to take in part of the neighbours' states, so their weight in the filled states and at the Fermi level can be too high.", "The f shell of La is empty in the free atom, so its count is mixed in from other states, and its weight in the filled states and at the Fermi level depends much on the projection.", "The remaining notes are on the crystal's structure and ground state.", "r²SCAN puts the magnetic metals Cr, Fe and Co too low in energy beside many of their compounds, so one that has been made can seem unstable, most of all where that element is among its competing phases.", "r²SCAN can give a metal moments that are too large, or that the real one lacks, and can choose the wrong order."], "caution": "The crystal's structure or ground state is in some doubt; see the notes after the results.", "structure": {"cell": {"a": 4.046, "c": 10.33}, "sites": [["Ca", "1a", 0, 0, 0], ["La", "1d", "1/3", "2/3", 0.5], ["Co", "2g", 0, 0, 0.2653], ["Co", "2h", "1/3", "2/3", 0.2239], ["Si", "2i", "2/3", "1/3", 0.2543]], "relaxed_in": "r²SCAN", "starting_structure": "a calculated one from the Open Quantum Materials Database"}, "values": {"filled_shells": {"La 5d": {"electrons_per_atom": 2.2, "centre_eV": -2.29, "lower_mark_eV": -6.4, "upper_mark_eV": -0.3}, "La 4f": {"electrons_per_atom": 0.2, "centre_eV": -1.95, "lower_mark_eV": -4.6, "upper_mark_eV": -0.4}, "Co 3d": {"electrons_per_atom": 7.8, "centre_eV": -2.79, "lower_mark_eV": -4.7, "upper_mark_eV": -1.2}, "Si 3p": {"electrons_per_atom": 3.4, "centre_eV": -3.62, "lower_mark_eV": -5.9, "upper_mark_eV": -1.0}}, "states_at_the_fermi_level_per_eV_per_atom": 0.59, "mean_states_per_eV_per_atom_in_ranges_from_the_fermi_level": {"−1.5 to 0 eV": 0.63, "−0.3 to 0 eV": 0.41, "0 to 0.3 eV": 0.86, "0 to 1.5 eV": 0.9}, "shares_at_the_fermi_level_percent": {"Co 3d": 48, "La 5d": 25, "Si 3p": 9, "Ca 3d": 5, "La 4f": 2, "the rest": 12}, "states_at_the_fermi_level_per_eV_per_atom_of_its_element": {"Ca 3d": 0.25, "La 5d": 1.2, "La 4f": 0.073, "Co 3d": 0.56, "Si 3p": 0.2}}, "ground_state": {"method": "r²SCAN", "program": "our DFT code", "energy_above_hull_meV_per_atom": 82, "magnetic_order": "antiferromagnetic", "kind_of_order_is_decided_in_this_method": false}, "notes_on_the_results": {"notes": ["Within 1.5 eV of the Fermi level the density of states, per eV and atom and averaged over about 0.1 eV, is highest (1.43) at the lower end of that range. Within 1.5 eV of the Fermi level it is lowest (0.35) at −0.55 eV.", "The remaining notes are on the crystal's structure and ground state.", "The magnetic order is undecided, since the lowest states are too close to rank with confidence."]}, "run_times": {"this_property": ["Our DFT code, r²SCAN single point with density of states, 2 runs (16 atoms, 300 k-points, 1,444-point k-mesh for the density of states, spin-polarised): 84 s each on 16 vCPUs (AMD EPYC).", "Of these, the runs added for the analysis of the shells (methods run: r²SCAN) used 22 vCPU-minutes.", "Of these, the runs added for the analysis of the Fermi level (methods run: r²SCAN) used 22 vCPU-minutes.", "A calculation may also rest on runs that weren't added for it."]}}